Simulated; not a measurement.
{"formula": "Li2SiO3", "space_group": "Cmc2_1", "property": "relaxed structure and ground state", "method": {"name": "r²SCAN0", "program": "dft", "in_general": "The crystal is relaxed with density functional theory in a plane-wave PAW code, using r²SCAN0, a hybrid of r²SCAN with a quarter of exact exchange, with spin. DFT starts from a learned potential's guess (PET-MAD or PET-OMat) where that lies near the starting structure, and from the starting structure too where the guess goes far. A few collinear magnetic orders are tried wherever a moment survives, and the relaxation keeps the starting symmetry unless such an order lowers it. All this is at 0 K, for perfectly ordered crystals, without zero-point energy, spin–orbit coupling, a Hubbard U or long-range dispersion forces. Here r²SCAN relaxes each crystal first and searches its magnetic orders. r²SCAN0 then relaxes it again on a coarser k-mesh, and its energy is corrected to the usual mesh by the change that r²SCAN shows between the two. In HSE06, where we tested it, that leaves an error of about 2 meV per atom in an insulator, and up to 20 in a metal. Where both functionals give a crystal no moments and a gap of over 0.15 eV, and r²SCAN shows that the coarser mesh displaces its structure, that is corrected in the same way."}, "values": {"volume_Å3_per_atom": 9.58, "density_g_per_cm3": 2.6, "formation_energy_eV_per_atom": -2.785, "band_gap_eV": 8.48, "least_direct_gap_eV": 8.82, "magnetic_order": "none"}, "structure": {"cell": {"a": 9.307, "b": 5.333, "c": 4.632}, "sites": [["Li", "8b", 0.1745, 0.1559, 0], ["Si", "4a", 0, 0.3282, 0.4963], ["O", "4a", 0, 0.3847, 0.8506], ["O", "8b", 0.145, 0.1903, 0.4129]], "relaxed_in": "r²SCAN0", "starting_structure": "a measured one from the Crystallography Open Database", "before_relaxation": {"space_group": "Cmc2_1", "cell": {"a": 9.394, "b": 5.404, "c": 4.649}, "sites": [["Li", "8b", 0.1737, 0.1551, 0], ["Si", "4a", 0, 0.3297, 0.4936], ["O", "4a", 0, 0.3857, 0.8485], ["O", "8b", 0.1446, 0.1923, 0.4132]]}}, "measured": ["Measured at 298 K: a = 9.394 Å, b = 5.404 Å and c = 4.649 Å (Arima et al., Journal of the Ceramic Society of Japan, 2023; COD 1572506). The relaxed volume is 2.6% smaller. In the measured cell, the relaxed fractional coordinates put every atom within 0.02 Å of its measured place."], "notes_on_the_results": {"notes": ["Relaxed Li₂SiO₃: space group Cmc2_1, 12 atoms in the primitive cell, 9.58 Å³ per atom, 2.60 g/cm³", "Neighbours: Li has 4 O (2 at 1.91, 1 at 1.94 and 1 at 2.15 Å) [LiO₄ tetrahedron, uneven bonds, angles 99 to 120°; 1 more O at 2.74 Å]. Si has 4 O (2 at 1.58 and 2 at 1.67 Å) [SiO₄ tetrahedron, angles 103 to 117°]. O1 has 2 Si at 1.67 Å (124° apart) and 2 Li at 2.15 Å. O2 has 1 Si at 1.58 Å and 3 Li (2 at 1.91 and 1 at 1.94 Å). The shortest Li–Li distance is 2.85 Å, Si–Si 2.95 Å and Li–Si 2.96 Å.", "Formation energy: −2.785 eV per atom, from bcc Li (space group Im-3m), Si (space group Fd-3m) and O₂ molecules.", "Magnetism: no moments.", "r²SCAN had relaxed the crystal to 9.75 Å³ per atom.", "Band gap (r²SCAN0): 8.48 eV, indirect, from the zone-boundary point k = (0, 0, 0.5) to Γ. The least direct gap is 8.82 eV, at Γ. On this structure r²SCAN's gap is 6.21 eV, and its least direct gap is 6.52 eV. Here k is in the reciprocal axes of the conventional cell."]}, "run_times": {"this_calculation": ["r²SCAN single point, 4 runs (12 atoms): from 4 s (36 k-points) to 43 s (96 k-points, spin-polarised) on 4 vCPUs (AMD EPYC), summing to 71 s.", "r²SCAN relaxation (12 atoms, 96 k-points, 5 steps): 34 s on 4 vCPUs (AMD EPYC).", "r²SCAN0 relaxation (12 atoms, 36 k-points, 5 steps): 37 s on 16 vCPUs (AMD EPYC).", "r²SCAN single point with band energies, 3 runs (12 atoms, 96 k-points): from 8 s (bands at 7 k-points) to 17 s (bands at 115 k-points) on 4 vCPUs (AMD EPYC), summing to 37 s.", "r²SCAN0 single point with band energies (12 atoms, 48 k-points, bands at 2 k-points): 16 s on 16 vCPUs (AMD EPYC).", "Together these used 24 vCPU-minutes."]}}